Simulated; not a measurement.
{"formula": "Pd3AuBi2Sb6", "space_group": "R-3", "property": "Bader charges", "method": {"name": "r²SCAN, with Bader's analysis of the density", "program": "our DFT code", "known_error": "In our tests on over 100 crystals, our DFT code's and VASP's mean charges of an element differed by 0.01 e in the median, and by about 0.3 e at most, in perchlorates, where our DFT code's match a calculation with all the electrons."}, "notes": ["A Bader charge is not an oxidation state: in a salt it's usually smaller, and in an alloy it also counts how the atoms share the space.", "Our own script averages the atoms' charges, and gives any maximum of the density on a bond between two like atoms of a non-metal or metalloid to those atoms.", "Electrons between the atoms, as in an electride, count as an atom's unless the density has a maximum there.", "The values leave out spin–orbit coupling."], "structure": {"cell": {"a": 9.467, "c": 11.271}, "sites": [["Pd", "9d", 0.5, 0, 0.5], ["Au", "3b", 0, 0, 0.5], ["Bi", "6c", 0, 0, 0.1326], ["Sb", "18f", -0.0007, 0.2562, 0.6265]], "relaxed_in": "r²SCAN", "starting_structure": "a calculated one, made by putting other elements into a structure from the Materials Project or the Crystallography Open Database and relaxing it with the learned potential PET-OMat"}, "values": {"mean_charges_e": {"Pd": -0.53, "Au": -0.67, "Bi": 0.33, "Sb": 0.27}, "mean_basin_volumes_Å3": {"Pd": 20.2, "Au": 24.1, "Bi": 26.6, "Sb": 25.7}}, "ground_state": {"method": "r²SCAN", "program": "our DFT code", "energy_above_hull_meV_per_atom": 25, "magnetic_order": "none"}, "run_times": {"this_property": ["Our DFT code, r²SCAN single point with Bader charges (12 atoms, 324 k-points): 16 s on 16 vCPUs (AMD EPYC)."]}}